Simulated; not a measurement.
{"formula": "HfAl2", "space_group": "P6_3/mmc", "property": "relaxed structure and ground state", "method": {"name": "LDA", "program": "dft", "in_general": "The crystal is relaxed with density functional theory in a plane-wave PAW code, using LDA, the local density approximation, with spin. DFT starts from a learned potential's guess (PET-MAD or PET-OMat) where that lies near the starting structure, and from the starting structure too where the guess goes far. A few collinear magnetic orders are tried wherever a moment survives, and the relaxation keeps the starting symmetry unless such an order lowers it. All this is at 0 K, for perfectly ordered crystals, without zero-point energy, spin–orbit coupling, a Hubbard U or long-range dispersion forces.", "caveats": ["Its PAW files were made for PBE, and in tests two programs' LDA formation energies typically differed by 0.01 eV per atom, and by 0.02 in oxides."]}, "structure": {"cell": {"a": 5.166, "c": 8.546}, "sites": [["Hf", "4f", "1/3", "2/3", 0.0642], ["Al", "2a", 0, 0, 0], ["Al", "6h", 0.8291, 0.6582, 0.25]], "relaxed_in": "LDA", "starting_structure": "a calculated one from the Materials Project", "before_relaxation": {"space_group": "P6_3/mmc", "cell": {"a": 5.221, "c": 8.656}, "sites": [["Hf", "4f", "1/3", "2/3", 0.0648], ["Al", "2a", 0, 0, 0], ["Al", "6h", 0.8293, 0.6586, 0.25]]}}, "values": {"volume_Å3_per_atom": 16.46, "density_g_per_cm3": 7.82, "formation_energy_eV_per_atom": -0.456, "band_gap_eV": 0.0, "magnetic_order": "none"}, "notes_on_the_results": {"notes": ["Relaxed HfAl₂: space group P6_3/mmc, 12 atoms in the primitive cell, 16.46 Å³ per atom, 7.82 g/cm³", "Neighbours: Hf has 12 Al (9 at 3.03 and 3 at 3.05 Å) and 4 Hf at 3.18 Å. Al1 has 6 Al at 2.63 Å and 6 Hf at 3.03 Å [icosahedron]. Al2 has 6 Al (2 at 2.52, 2 at 2.63 and 2 at 2.65 Å) and 6 Hf (4 at 3.03 and 2 at 3.05 Å) [icosahedron].", "Formation energy: −0.456 eV per atom, from hcp Hf (space group P6_3/mmc) and fcc Al (space group Fm-3m).", "Magnetism: no moments. No lower state came from starting with parallel spins.", "Band gap (LDA): none, so it is a metal. The density of states at the Fermi level, averaged over about 0.1 eV, is 0.31 per eV per atom."]}, "run_times": {"this_calculation": ["LDA single point, 5 runs (12 atoms): from 11 s (75 k-points, spin-polarised) to 39 s (600 k-points) on 4 vCPUs, summing to 97 s.", "LDA relaxation (12 atoms, 245 k-points, 5 steps): 17 s on 4 vCPUs (AMD EPYC).", "LDA single point with band energies (12 atoms, 320 k-points, bands at 125 k-points): 27 s on 4 vCPUs (AMD EPYC).", "Together these used 9.4 vCPU-minutes."]}}